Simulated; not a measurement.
{"formula": "Ca2Mg3Pd4", "space_group": "Cmce", "property": "relaxed structure and formation energy", "method": {"name": "r²SCAN", "program": "dft", "known_error": "On alloys and other crystals with few anions or none in our tests, it missed measured formation enthalpies by 0.05 eV per atom and volumes by 1.5% on average. Its competing phases and elements may have used any of our builds. Put on one zero, their energies agreed within 0.13 meV per atom in nine of ten, but about one magnetic run in fifty ended in another state."}, "notes": ["A learned potential took the relaxation's first steps, and DFT finished it. No distortion of lower symmetry was looked for, except any that an order of spins or orbitals brings, so the crystal may be unstable against one.", "The hull is built from a list of measured and predicted phases of these elements, in the same method. Most of those were relaxed by a learned potential and then loosely by DFT, which in a few left the potential's cell as it was.", "In our tests the cohesive energies of 22 transition metals missed by 0.4 eV per atom on average, and a compound carries its elements' errors in proportion.", "The states at the Fermi level are averaged over about 0.1 eV.", "A label such as Mg1 counts that element's sites, in the structure's order.", "The formation energy is relative to fcc Ca, hcp Mg and fcc Pd (ferromagnetic in r²SCAN, unlike the real metal; the moments lower that metal by about 10 meV per Pd atom).", "Our list of phases has no other structure of this formula, so none was compared."], "values": {"formation_energy_eV_per_atom": -0.623, "energy_above_hull_meV_per_atom": 61, "cohesive_energy_eV_per_atom": 3.48, "band_gap_eV": 0.0, "states_at_fermi_level_per_eV_per_atom": 0.33, "unenhanced_sommerfeld_coefficient_mJ_per_K2_per_mol_of_atoms": 0.77, "density_g_per_cm3": 5.41, "volume_Å3_per_atom": 19.72, "magnetic_order": "none", "dimensions_of_bonding": 3, "is_polar": false, "nearest_neighbours_Å": {"Mg–Pd": 2.61, "Ca–Pd": 2.93}, "neighbours": {"Ca": "7 Pd at 2.93 to 3.38 Å, 7 Mg at 3.32 to 3.58 Å and 3 Ca (1 at 3.57 and 2 at 3.80 Å)", "Mg1": "6 Pd (4 at 2.61 and 2 at 2.74 Å) and 6 Ca (4 at 3.45 and 2 at 3.46 Å) [icosahedron]", "Mg2": "5 Pd (1 at 2.66, 2 at 2.70 and 2 at 2.78 Å), 2 Mg at 2.95 Å and 4 Ca (2 at 3.32 and 2 at 3.58 Å)", "Pd1": "3 Mg (2 at 2.61 and 1 at 2.66 Å), 4 Ca (2 at 2.93 and 2 at 3.38 Å) and 4 Pd (2 at 2.95 and 2 at 2.97 Å)", "Pd2": "5 Mg (2 at 2.70, 1 at 2.74 and 2 at 2.78 Å), 2 Pd at 2.97 Å and 3 Ca (1 at 3.06 and 2 at 3.18 Å)"}, "lowest_mixture_of_other_formulas": [{"formula": "Ca2MgPd2", "space_group": "Immm", "share_of_atoms": 0.556, "formation_energy_eV_per_atom": -0.658, "structure_is_from": "the Materials Project"}, {"formula": "MgPd", "space_group": "Pm-3m", "share_of_atoms": 0.444, "formation_energy_eV_per_atom": -0.717, "structure_is_from": "the Materials Project"}], "energy_above_that_mixture_meV_per_atom": 61}, "structure": {"cell": {"a": 5.903, "b": 16.361, "c": 7.351}, "sites": [["Ca", "8f", 0, 0.1018, 0.4128], ["Mg", "4a", 0, 0, 0], ["Mg", "8e", 0.25, 0.2686, 0.25], ["Pd", "8e", 0.25, 0.4311, 0.25], ["Pd", "8f", 0, 0.1673, 0.0231]], "relaxed_in": "r²SCAN", "before_relaxation": {"source": "a calculated one from the Alexandria database", "space_group": "Cmce", "cell": {"a": 5.954, "b": 16.374, "c": 7.436}, "sites": [["Ca", "8f", 0, 0.1019, 0.4117], ["Mg", "4a", 0, 0, 0], ["Mg", "8e", 0.25, 0.2689, 0.25], ["Pd", "8e", 0.25, 0.4323, 0.25], ["Pd", "8f", 0, 0.1683, 0.0245]]}}, "notes_on_the_results": {"notes": ["No lower state came from starting with parallel spins."]}, "run_times": {"relaxation_and_ground_state": ["The learned potential PET-MAD, first guess at the structure, which DFT may not use (18 atoms): 9 s on 4 vCPUs (AMD EPYC).", "r²SCAN single point, 2 runs (18 atoms): 20 s (96 k-points, light settings) and 39 s (24 k-points, spin-polarised) on 4 vCPUs (Intel Xeon).", "r²SCAN single point, 3 runs (18 atoms): from 21 s (96 k-points, spin-polarised, light settings) to 35 s (240 k-points) on 16 vCPUs (Intel Xeon), summing to 81 s.", "r²SCAN relaxation (18 atoms, 120 k-points, 5 steps): 26 s on 16 vCPUs (Intel Xeon).", "r²SCAN single point with band energies (18 atoms, 144 k-points, bands at 116 k-points): 29 s on 16 vCPUs (Intel Xeon).", "Together these used 41 vCPU-minutes."]}}